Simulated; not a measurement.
{"material": "amorphous B₀.₅Sc₀.₅O₁.₂₉N₀.₁₄ on 4H-SiC", "family": "amorphous insulators on GaN and silicon carbide", "design": {"channel": "4H-SiC", "host": "Sc", "guest": "B", "share": 0.5, "nitrogen": 0.1}, "what": "one periodic stack of amorphous B₀.₅Sc₀.₅O₁.₂₉N₀.₁₄ and 4H-SiC(0001), with two interfaces", "formula": "Sc23B23C120H24N8O69Si120", "method": "Quenched from the melt with the learned potential PET-MAD, and partly relaxed in r²SCAN with the channel's inner planes held. The barriers use this stack's line-up, HSE06 edges for the channel, and dielectric-dependent PBE0 edges for the vibrating glass. The channel is two mirrored halves, whose backs are capped with hydrogen and face each other across a gap.", "check_against_measurements": {"summary": "Barriers for holes were compared with 18 photoemission values from three groups, mostly of simple oxides on GaN. A change of insulator within one group's values was 0.63 eV off, against 1.03 eV for predicting no change, but among the metal oxides alone it was hardly better than predicting no change. Barriers for electrons failed the same check (1.6 eV off, no better than no change), and oxynitrides, the interface's own dipole and the other properties are unchecked.", "properties": {"barrier for holes": {"bar": "missed, with an error in a change of 0.63 eV, where 0.5 was allowed and predicting no change gives 1.03", "least_change_taken_as_resolved": "0.65 eV"}}, "failed": {"barrier for electrons": "an error in a change of 1.63 eV, against a bar of 0.50 and 1.60 for predicting no change"}}, "known_limit": "Against 12 measured cases on GaN and SiC, ten of this method's conduction edges were within about 0.8 eV, as often high as low. MgO's was about 3 eV too low, and that of an oxide of Al and Ti 1.5 eV too high. So a change in the barrier for electrons between insulators was no better than predicting none.", "caveats": ["By our own rule, a cell is partly crystallised if its cations' strongest Bragg peak is over half a perfect crystal's. Glassy ones have 0.15 to 0.4 of it, and some lie between.", "The hybrid's gaps of these glasses can miss those of real films by about 2 eV either way. Silica's is 9.9 eV against a measured 8.9 (Afanas'ev and Stesmans, 2000), and MgO's barriers on GaN are 2.3 eV for holes and 0.1 for electrons, against a measured 1.2 and 2.8 (Supardan and colleagues, 2019)."], "quench_ps": 13.8, "partly_crystallised": false, "strongest_bragg_peak_of_the_cations": 0.241, "barriers_ev": {"electrons": 1.291, "holes": 2.169}, "r2scan_gap_at_one_k_point_ev": 2.403, "largest_force_left_ev_angstrom": 0.153, "structure_from_learned_potential": {"lattice_angstrom": [[9.228, 5.328, 0.0], [-9.228, 5.328, 0.0], [0.0, 0.0, 45.147]], "sites_fractional": [["Si", 0.9991, 0.4961, 0.6064], ["Si", 0.1689, 0.836, 0.6065], ["Si", 0.9992, 0.9998, 0.6085], ["Si", 0.1658, 0.3314, 0.6058], ["Si", 0.3345, 0.6625, 0.6049], ["Si", 0.3279, 0.1579, 0.6074], ["Si", 0.4951, 0.4999, 0.6047], ["Si", 0.666, 0.8339, 0.6081], ["Si", 0.5022, 0.0001, 0.607], ["Si", 0.6646, 0.3331, 0.6072], ["Si", 0.8323, 0.6656, 0.6079], ["Si", 0.838, 0.1729, 0.6088], ["C", 0.1667, 0.666, 0.5943], ["C", 0.3359, 0.9991, 0.5922], ["C", 0.1662, 0.1638, 0.5929], ["C", 0.3312, 0.4977, 0.5911], ["C", 0.4992, 0.8327, 0.5928], ["C", 0.4957, 0.3308, 0.5942], ["C", 0.6656, 0.6663, 0.5932], ["C", 0.8327, 0.0019, 0.5945], ["C", 0.6678, 0.1679, 0.5938], ["C", 0.8324, 0.4989, 0.5933], ["C", 0.9993, 0.8325, 0.5939], ["C", 0.0008, 0.3332, 0.5919], ["Si", 0.1665, 0.6666, 0.5514], ["Si", 0.3339, 0.0001, 0.5509], ["Si", 0.1663, 0.1657, 0.5514], ["Si", 0.3329, 0.4995, 0.5501], ["Si", 0.5002, 0.8337, 0.5512], ["Si", 0.4989, 0.3325, 0.5515], ["Si", 0.6669, 0.6671, 0.5514], ["Si", 0.8333, 0.0007, 0.5522], ["Si", 0.6672, 0.167, 0.5517], ["Si", 0.833, 0.4996, 0.5515], ["Si", 0.9996, 0.8334, 0.5518], ["Si", 0.9996, 0.3327, 0.5509], ["C", 0.1667, 0.5, 0.5374], ["C", 0.3333, 0.8333, 0.5374], ["C", 0.1667, 1.0, 0.5374], ["C", 0.3333, 0.3333, 0.5374], ["C", 0.5, 0.6667, 0.5374], ["C", 0.5, 0.1667, 0.5374], ["C", 0.6667, 0.5, 0.5374], ["C", 0.8333, 0.8333, 0.5374], ["C", 0.6667, 1.0, 0.5374], ["C", 0.8333, 0.3333, 0.5374], ["C", 0.0, 0.6667, 0.5374], ["C", 0.0, 0.1667, 0.5374], ["Si", 0.1667, 0.5, 0.4955], ["Si", 0.3333, 0.8333, 0.4955], ["Si", 0.1667, 1.0, 0.4955], ["Si", 0.3333, 0.3333, 0.4955], ["Si", 0.5, 0.6667, 0.4955], ["Si", 0.5, 0.1667, 0.4955], ["Si", 0.6667, 0.5, 0.4955], ["Si", 0.8333, 0.8333, 0.4955], ["Si", 0.6667, 1.0, 0.4955], ["Si", 0.8333, 0.3333, 0.4955], ["Si", 0.0, 0.6667, 0.4955], ["Si", 0.0, 0.1667, 0.4955], ["C", 0.1667, 0.6667, 0.4815], ["C", 0.3333, 0.0, 0.4815], ["C", 0.1667, 0.1667, 0.4815], ["C", 0.3333, 0.5, 0.4815], ["C", 0.5, 0.8333, 0.4815], ["C", 0.5, 0.3333, 0.4815], ["C", 0.6667, 0.6667, 0.4815], ["C", 0.8333, 0.0, 0.4815], ["C", 0.6667, 0.1667, 0.4815], ["C", 0.8333, 0.5, 0.4815], ["C", 0.0, 0.8333, 0.4815], ["C", 0.0, 0.3333, 0.4815], ["Si", 0.1667, 0.6667, 0.4397], ["Si", 0.3333, 0.0, 0.4397], ["Si", 0.1667, 0.1667, 0.4397], ["Si", 0.3333, 0.5, 0.4397], ["Si", 0.5, 0.8333, 0.4397], ["Si", 0.5, 0.3333, 0.4397], ["Si", 0.6667, 0.6667, 0.4397], ["Si", 0.8333, 0.0, 0.4397], ["Si", 0.6667, 0.1667, 0.4397], ["Si", 0.8333, 0.5, 0.4397], ["Si", 0.0, 0.8333, 0.4397], ["Si", 0.0, 0.3333, 0.4397], ["C", 1.0, 0.5, 0.4259], ["C", 0.1667, 0.8333, 0.4259], ["C", 0.0, 0.0, 0.4259], ["C", 0.1667, 0.3333, 0.4259], ["C", 0.3333, 0.6667, 0.4259], ["C", 0.3333, 0.1667, 0.4259], ["C", 0.5, 0.5, 0.4259], ["C", 0.6667, 0.8333, 0.4259], ["C", 0.5, 1.0, 0.4259], ["C", 0.6667, 0.3333, 0.4259], ["C", 0.8333, 0.6667, 0.4259], ["C", 0.8333, 0.1667, 0.4259], ["Si", 1.0, 0.5, 0.3839], ["Si", 0.1667, 0.8333, 0.3839], ["Si", 0.0, 0.0, 0.3839], ["Si", 0.1667, 0.3333, 0.3839], ["Si", 0.3333, 0.6667, 0.3839], ["Si", 0.3333, 0.1667, 0.3839], ["Si", 0.5, 0.5, 0.3839], ["Si", 0.6667, 0.8333, 0.3839], ["Si", 0.5, 1.0, 0.3839], ["Si", 0.6667, 0.3333, 0.3839], ["Si", 0.8333, 0.6667, 0.3839], ["Si", 0.8333, 0.1667, 0.3839], ["C", 0.1667, 0.6667, 0.3699], ["C", 0.3333, 0.0, 0.3699], ["C", 0.1667, 0.1667, 0.3699], ["C", 0.3333, 0.5, 0.3699], ["C", 0.5, 0.8333, 0.3699], ["C", 0.5, 0.3333, 0.3699], ["C", 0.6667, 0.6667, 0.3699], ["C", 0.8333, 0.0, 0.3699], ["C", 0.6667, 0.1667, 0.3699], ["C", 0.8333, 0.5, 0.3699], ["C", 0.0, 0.8333, 0.3699], ["C", 0.0, 0.3333, 0.3699], ["H", 0.1667, 0.6667, 0.3462], ["H", 0.3333, 0.0, 0.3462], ["H", 0.1667, 0.1667, 0.3462], ["H", 0.3333, 0.5, 0.3462], ["H", 0.5, 0.8333, 0.3462], ["H", 0.5, 0.3333, 0.3462], ["H", 0.6667, 0.6667, 0.3462], ["H", 0.8333, 0.0, 0.3462], ["H", 0.6667, 0.1667, 0.3462], ["H", 0.8333, 0.5, 0.3462], ["H", 0.0, 0.8333, 0.3462], ["H", 0.0, 0.3333, 0.3462], ["Si", 0.0027, 0.5033, 0.9999], ["Si", 0.1722, 0.8424, 0.9987], ["Si", 0.9983, 0.0028, 0.9978], ["Si", 0.1649, 0.338, 0.0012], ["Si", 0.3383, 0.6718, 0.001], ["Si", 0.3341, 0.1716, 0.9989], ["Si", 0.5009, 0.5092, 0.9987], ["Si", 0.6661, 0.8331, 0.0015], ["Si", 0.4977, 0.0017, 0.0025], ["Si", 0.6681, 0.3383, 0.9993], ["Si", 0.836, 0.6714, 0.9982], ["Si", 0.8321, 0.1717, 0.0009], ["C", 0.1692, 0.6724, 0.0127], ["C", 0.3331, 0.0056, 0.0145], ["C", 0.1655, 0.1696, 0.0124], ["C", 0.3326, 0.5018, 0.0144], ["C", 0.5016, 0.8371, 0.0157], ["C", 0.5009, 0.3398, 0.0121], ["C", 0.6697, 0.6683, 0.0143], ["C", 0.8337, 0.0037, 0.0134], ["C", 0.6659, 0.1707, 0.0144], ["C", 0.8363, 0.5048, 0.013], ["C", 0.0024, 0.8383, 0.0124], ["C", 0.999, 0.3365, 0.0147], ["Si", 0.167, 0.6679, 0.0553], ["Si", 0.3327, 0.0007, 0.056], ["Si", 0.1663, 0.1668, 0.0552], ["Si", 0.3335, 0.5001, 0.0559], ["Si", 0.5002, 0.8338, 0.0566], ["Si", 0.5002, 0.3348, 0.0549], ["Si", 0.6674, 0.6664, 0.0557], ["Si", 0.8337, 0.0005, 0.0555], ["Si", 0.6667, 0.1676, 0.056], ["Si", 0.8338, 0.5011, 0.0553], ["Si", 0.0003, 0.8343, 0.0549], ["Si", 0.9997, 0.3339, 0.0562], ["C", 0.1667, 0.5, 0.0696], ["C", 0.3333, 0.8333, 0.0696], ["C", 0.1667, 1.0, 0.0696], ["C", 0.3333, 0.3333, 0.0696], ["C", 0.5, 0.6667, 0.0696], ["C", 0.5, 0.1667, 0.0696], ["C", 0.6667, 0.5, 0.0696], ["C", 0.8333, 0.8333, 0.0696], ["C", 0.6667, 1.0, 0.0696], ["C", 0.8333, 0.3333, 0.0696], ["C", 0.0, 0.6667, 0.0696], ["C", 0.0, 0.1667, 0.0696], ["Si", 0.1667, 0.5, 0.1115], ["Si", 0.3333, 0.8333, 0.1115], ["Si", 0.1667, 1.0, 0.1115], ["Si", 0.3333, 0.3333, 0.1115], ["Si", 0.5, 0.6667, 0.1115], ["Si", 0.5, 0.1667, 0.1115], ["Si", 0.6667, 0.5, 0.1115], ["Si", 0.8333, 0.8333, 0.1115], ["Si", 0.6667, 1.0, 0.1115], ["Si", 0.8333, 0.3333, 0.1115], ["Si", 0.0, 0.6667, 0.1115], ["Si", 0.0, 0.1667, 0.1115], ["C", 0.1667, 0.6667, 0.1255], ["C", 0.3333, 0.0, 0.1255], ["C", 0.1667, 0.1667, 0.1255], ["C", 0.3333, 0.5, 0.1255], ["C", 0.5, 0.8333, 0.1255], ["C", 0.5, 0.3333, 0.1255], ["C", 0.6667, 0.6667, 0.1255], ["C", 0.8333, 0.0, 0.1255], ["C", 0.6667, 0.1667, 0.1255], ["C", 0.8333, 0.5, 0.1255], ["C", 0.0, 0.8333, 0.1255], ["C", 0.0, 0.3333, 0.1255], ["Si", 0.1667, 0.6667, 0.1673], ["Si", 0.3333, 0.0, 0.1673], ["Si", 0.1667, 0.1667, 0.1673], ["Si", 0.3333, 0.5, 0.1673], ["Si", 0.5, 0.8333, 0.1673], ["Si", 0.5, 0.3333, 0.1673], ["Si", 0.6667, 0.6667, 0.1673], ["Si", 0.8333, 0.0, 0.1673], ["Si", 0.6667, 0.1667, 0.1673], ["Si", 0.8333, 0.5, 0.1673], ["Si", 0.0, 0.8333, 0.1673], ["Si", 0.0, 0.3333, 0.1673], ["C", 1.0, 0.5, 0.1811], ["C", 0.1667, 0.8333, 0.1811], ["C", 0.0, 0.0, 0.1811], ["C", 0.1667, 0.3333, 0.1811], ["C", 0.3333, 0.6667, 0.1811], ["C", 0.3333, 0.1667, 0.1811], ["C", 0.5, 0.5, 0.1811], ["C", 0.6667, 0.8333, 0.1811], ["C", 0.5, 1.0, 0.1811], ["C", 0.6667, 0.3333, 0.1811], ["C", 0.8333, 0.6667, 0.1811], ["C", 0.8333, 0.1667, 0.1811], ["Si", 1.0, 0.5, 0.2231], ["Si", 0.1667, 0.8333, 0.2231], ["Si", 0.0, 0.0, 0.2231], ["Si", 0.1667, 0.3333, 0.2231], ["Si", 0.3333, 0.6667, 0.2231], ["Si", 0.3333, 0.1667, 0.2231], ["Si", 0.5, 0.5, 0.2231], ["Si", 0.6667, 0.8333, 0.2231], ["Si", 0.5, 1.0, 0.2231], ["Si", 0.6667, 0.3333, 0.2231], ["Si", 0.8333, 0.6667, 0.2231], ["Si", 0.8333, 0.1667, 0.2231], ["C", 0.1667, 0.6667, 0.237], ["C", 0.3333, 0.0, 0.237], ["C", 0.1667, 0.1667, 0.237], ["C", 0.3333, 0.5, 0.237], ["C", 0.5, 0.8333, 0.237], ["C", 0.5, 0.3333, 0.237], ["C", 0.6667, 0.6667, 0.237], ["C", 0.8333, 0.0, 0.237], ["C", 0.6667, 0.1667, 0.237], ["C", 0.8333, 0.5, 0.237], ["C", 0.0, 0.8333, 0.237], ["C", 0.0, 0.3333, 0.237], ["H", 0.1667, 0.6667, 0.2608], ["H", 0.3333, 0.0, 0.2608], ["H", 0.1667, 0.1667, 0.2608], ["H", 0.3333, 0.5, 0.2608], ["H", 0.5, 0.8333, 0.2608], ["H", 0.5, 0.3333, 0.2608], ["H", 0.6667, 0.6667, 0.2608], ["H", 0.8333, 0.0, 0.2608], ["H", 0.6667, 0.1667, 0.2608], ["H", 0.8333, 0.5, 0.2608], ["H", 0.0, 0.8333, 0.2608], ["H", 0.0, 0.3333, 0.2608], ["O", 0.8097, 0.0127, 0.914], ["Sc", 0.862, 0.4538, 0.8568], ["O", 0.2117, 0.3068, 0.8426], ["Sc", 0.188, 0.5117, 0.8907], ["O", 0.499, 0.5439, 0.963], ["O", 0.4494, 0.6201, 0.685], ["N", 0.4179, 0.9414, 0.7942], ["O", 0.7292, 0.0877, 0.7445], ["O", 0.8191, 0.6544, 0.6437], ["O", 0.0781, 0.6409, 0.7866], ["B", 0.6456, 0.9636, 0.7265], ["O", 0.3559, 0.1116, 0.8514], ["N", 0.9613, 0.7954, 0.9044], ["O", 0.1851, 0.8474, 0.7303], ["O", 0.8739, 0.535, 0.9053], ["O", 0.316, 0.1229, 0.6437], ["Sc", 0.293, 0.0267, 0.8057], ["O", 0.6528, 0.3343, 0.6439], ["O", 0.4908, 0.2551, 0.9024], ["O", 0.6537, 0.4822, 0.7077], ["Sc", 0.9774, 0.9133, 0.8062], ["B", 0.4998, 0.4424, 0.7584], ["Sc", 0.5464, 0.8905, 0.8244], ["O", 0.4918, 0.9981, 0.9661], ["B", 0.4947, 0.6774, 0.9544], ["O", 0.4901, 0.9888, 0.8606], ["Sc", 0.8198, 0.3609, 0.9352], ["B", 0.5075, 0.6074, 0.9024], ["Sc", 0.3708, 0.0451, 0.937], ["B", 0.4728, 0.3909, 0.8125], ["Sc", 0.6085, 0.7213, 0.7777], ["N", 0.3102, 0.685, 0.7685], ["B", 0.5952, 0.2233, 0.8985], ["O", 0.1431, 0.4597, 0.7962], ["B", 0.2671, 0.8704, 0.7055], ["O", 0.1619, 0.1467, 0.8971], ["B", 0.1327, 0.3194, 0.7141], ["O", 0.9385, 0.9525, 0.8495], ["O", 0.9871, 0.0037, 0.9612], ["O", 0.9563, 0.7057, 0.7528], ["O", 0.5975, 0.1159, 0.9169], ["O", 0.4954, 0.3272, 0.745], ["Sc", 0.5045, 0.8374, 0.6699], ["Sc", 0.6722, 0.6837, 0.8442], ["O", 0.2977, 0.9637, 0.8936], ["O", 0.2851, 0.9822, 0.687], ["O", 0.8738, 0.139, 0.853], ["O", 0.8443, 0.6336, 0.8602], ["B", 0.3627, 0.8202, 0.7787], ["N", 0.8535, 0.2076, 0.6467], ["O", 0.644, 0.6411, 0.8944], ["O", 0.351, 0.6456, 0.6415], ["O", 0.1895, 0.857, 0.962], ["O", 0.8418, 0.3808, 0.8164], ["B", 0.8858, 0.6583, 0.8898], ["B", 0.8493, 0.3537, 0.7873], ["O", 0.3653, 0.6748, 0.9656], ["B", 0.0912, 0.8352, 0.7517], ["O", 0.1889, 0.8585, 0.6425], ["O", 0.6494, 0.8282, 0.6436], ["O", 0.5839, 0.2326, 0.7078], ["B", 0.2085, 0.2373, 0.8171], ["B", 0.4159, 0.5772, 0.6568], ["Sc", 0.7856, 0.7821, 0.931], ["O", 0.334, 0.791, 0.7011], ["O", 0.3414, 0.2578, 0.8053], ["B", 0.7581, 0.0824, 0.7741], ["O", 0.8469, 0.6789, 0.9616], ["Sc", 0.6953, 0.0581, 0.88], ["O", 0.5468, 0.4705, 0.7884], ["B", 0.1737, 0.5861, 0.7845], ["B", 0.578, 0.3462, 0.7195], ["O", 0.9926, 0.4828, 0.6428], ["B", 0.8369, 0.9929, 0.8519], ["Sc", 0.6548, 0.1762, 0.6733], ["O", 0.5169, 0.4356, 0.8403], ["O", 0.4779, 0.5481, 0.7477], ["Sc", 0.3595, 0.3, 0.8743], ["O", 0.826, 0.1765, 0.9638], ["N", 0.6878, 0.8896, 0.8563], ["O", 0.1703, 0.3365, 0.6412], ["O", 0.0064, 0.0109, 0.6441], ["O", 0.4947, 0.6977, 0.9223], ["O", 0.5819, 0.8274, 0.7375], ["O", 0.1258, 0.8978, 0.8303], ["B", 0.2633, 0.9885, 0.6575], ["O", 0.0452, 0.4502, 0.8585], ["O", 0.6791, 0.3412, 0.9632], ["Sc", 0.6628, 0.9962, 0.9455], ["O", 0.0344, 0.3527, 0.9206], ["O", 0.4797, 0.5056, 0.6424], ["O", 0.7065, 0.9608, 0.7904], ["O", 0.7138, 0.2768, 0.8801], ["O", 0.1418, 0.3404, 0.9638], ["O", 0.5103, 0.0019, 0.6438], ["Sc", 0.0265, 0.1434, 0.9281], ["Sc", 0.6585, 0.5077, 0.6661], ["N", 0.8693, 0.44, 0.7622], ["O", 0.2266, 0.3022, 0.6979], ["Sc", 0.0557, 0.698, 0.9333], ["O", 0.0805, 0.1489, 0.8038], ["O", 0.9869, 0.2046, 0.7127], ["N", 0.6461, 0.8147, 0.9639], ["O", 0.866, 0.3613, 0.6862], ["O", 0.1461, 0.4454, 0.7269], ["O", 0.1829, 0.6655, 0.9082], ["Sc", 0.0526, 0.1789, 0.6689], ["B", 0.383, 0.0194, 0.8687], ["O", 0.5143, 0.6961, 0.8166], ["Sc", 0.3574, 0.6264, 0.7262], ["Sc", 0.1047, 0.9544, 0.874], ["B", 0.9615, 0.5935, 0.7672], ["O", 0.1272, 0.9414, 0.7725], ["O", 0.381, 0.4937, 0.8906], ["Sc", 0.0196, 0.3077, 0.8247], ["Sc", 0.9068, 0.3293, 0.7275], ["B", 0.912, 0.3543, 0.6577], ["O", 0.854, 0.2193, 0.7853], ["B", 0.0716, 0.4052, 0.9498], ["N", 0.0105, 0.4893, 0.9612], ["O", 0.3318, 0.1652, 0.9629], ["O", 0.6391, 0.9981, 0.6976], ["O", 0.7776, 0.7475, 0.8036]]}, "structure_after_r2scan": {"lattice_angstrom": [[9.228, 5.328, 0.0], [-9.228, 5.328, 0.0], [0.0, 0.0, 45.147]], "sites_fractional": [["Si", 0.9994, 0.4953, 0.6063], ["Si", 0.1686, 0.8345, 0.6068], ["Si", 0.9994, 0.9993, 0.6087], ["Si", 0.1658, 0.3303, 0.6061], ["Si", 0.335, 0.6614, 0.6052], ["Si", 0.3285, 0.1561, 0.6077], ["Si", 0.4951, 0.4976, 0.6036], ["Si", 0.6676, 0.832, 0.6075], ["Si", 0.5027, 0.9978, 0.6068], ["Si", 0.6637, 0.3322, 0.607], ["Si", 0.8325, 0.6641, 0.6077], ["Si", 0.8374, 0.1717, 0.6082], ["C", 0.1673, 0.6653, 0.5945], ["C", 0.336, 0.9972, 0.5924], ["C", 0.167, 0.1631, 0.5933], ["C", 0.3306, 0.4965, 0.5911], ["C", 0.4999, 0.8311, 0.5929], ["C", 0.4954, 0.3288, 0.5938], ["C", 0.6661, 0.6646, 0.5928], ["C", 0.8333, 0.0009, 0.5943], ["C", 0.6671, 0.1668, 0.5937], ["C", 0.8325, 0.4976, 0.5933], ["C", 0.9996, 0.8318, 0.5942], ["C", 0.0013, 0.3324, 0.5919], ["Si", 0.1667, 0.6665, 0.5515], ["Si", 0.3339, 0.9997, 0.5511], ["Si", 0.1666, 0.1657, 0.5516], ["Si", 0.3324, 0.4992, 0.5502], ["Si", 0.5001, 0.8332, 0.5512], ["Si", 0.4986, 0.3318, 0.5513], ["Si", 0.6671, 0.6669, 0.5512], ["Si", 0.8335, 0.0006, 0.552], ["Si", 0.6671, 0.1668, 0.5516], ["Si", 0.8329, 0.4993, 0.5515], ["Si", 0.9997, 0.8333, 0.5519], ["Si", 0.9997, 0.3325, 0.551], ["C", 0.1667, 0.5, 0.5374], ["C", 0.3333, 0.8333, 0.5374], ["C", 0.1667, 1.0, 0.5374], ["C", 0.3333, 0.3333, 0.5374], ["C", 0.5, 0.6667, 0.5374], ["C", 0.5, 0.1667, 0.5374], ["C", 0.6667, 0.5, 0.5374], ["C", 0.8333, 0.8333, 0.5374], ["C", 0.6667, 1.0, 0.5374], ["C", 0.8333, 0.3333, 0.5374], ["C", 0.0, 0.6667, 0.5374], ["C", 0.0, 0.1667, 0.5374], ["Si", 0.1667, 0.5, 0.4955], ["Si", 0.3333, 0.8333, 0.4955], ["Si", 0.1667, 1.0, 0.4955], ["Si", 0.3333, 0.3333, 0.4955], ["Si", 0.5, 0.6667, 0.4955], ["Si", 0.5, 0.1667, 0.4955], ["Si", 0.6667, 0.5, 0.4955], ["Si", 0.8333, 0.8333, 0.4955], ["Si", 0.6667, 1.0, 0.4955], ["Si", 0.8333, 0.3333, 0.4955], ["Si", 0.0, 0.6667, 0.4955], ["Si", 0.0, 0.1667, 0.4955], ["C", 0.1667, 0.6667, 0.4815], ["C", 0.3333, 0.0, 0.4815], ["C", 0.1667, 0.1667, 0.4815], ["C", 0.3333, 0.5, 0.4815], ["C", 0.5, 0.8333, 0.4815], ["C", 0.5, 0.3333, 0.4815], ["C", 0.6667, 0.6667, 0.4815], ["C", 0.8333, 0.0, 0.4815], ["C", 0.6667, 0.1667, 0.4815], ["C", 0.8333, 0.5, 0.4815], ["C", 0.0, 0.8333, 0.4815], ["C", 0.0, 0.3333, 0.4815], ["Si", 0.1667, 0.6667, 0.4397], ["Si", 0.3333, 0.0, 0.4397], ["Si", 0.1667, 0.1667, 0.4397], ["Si", 0.3333, 0.5, 0.4397], ["Si", 0.5, 0.8333, 0.4397], ["Si", 0.5, 0.3333, 0.4397], ["Si", 0.6667, 0.6667, 0.4397], ["Si", 0.8333, 0.0, 0.4397], ["Si", 0.6667, 0.1667, 0.4397], ["Si", 0.8333, 0.5, 0.4397], ["Si", 0.0, 0.8333, 0.4397], ["Si", 0.0, 0.3333, 0.4397], ["C", 1.0, 0.5, 0.4259], ["C", 0.1667, 0.8333, 0.4259], ["C", 0.0, 0.0, 0.4259], ["C", 0.1667, 0.3333, 0.4259], ["C", 0.3333, 0.6667, 0.4259], ["C", 0.3333, 0.1667, 0.4259], ["C", 0.5, 0.5, 0.4259], ["C", 0.6667, 0.8333, 0.4259], ["C", 0.5, 1.0, 0.4259], ["C", 0.6667, 0.3333, 0.4259], ["C", 0.8333, 0.6667, 0.4259], ["C", 0.8333, 0.1667, 0.4259], ["Si", 1.0, 0.5, 0.3839], ["Si", 0.1667, 0.8333, 0.3839], ["Si", 0.0, 0.0, 0.3839], ["Si", 0.1667, 0.3333, 0.3839], ["Si", 0.3333, 0.6667, 0.3839], ["Si", 0.3333, 0.1667, 0.3839], ["Si", 0.5, 0.5, 0.3839], ["Si", 0.6667, 0.8333, 0.3839], ["Si", 0.5, 1.0, 0.3839], ["Si", 0.6667, 0.3333, 0.3839], ["Si", 0.8333, 0.6667, 0.3839], ["Si", 0.8333, 0.1667, 0.3839], ["C", 0.1667, 0.6667, 0.3699], ["C", 0.3333, 0.0, 0.3699], ["C", 0.1667, 0.1667, 0.3699], ["C", 0.3333, 0.5, 0.3699], ["C", 0.5, 0.8333, 0.3699], ["C", 0.5, 0.3333, 0.3699], ["C", 0.6667, 0.6667, 0.3699], ["C", 0.8333, 0.0, 0.3699], ["C", 0.6667, 0.1667, 0.3699], ["C", 0.8333, 0.5, 0.3699], ["C", 0.0, 0.8333, 0.3699], ["C", 0.0, 0.3333, 0.3699], ["H", 0.1667, 0.6667, 0.3462], ["H", 0.3333, 0.0, 0.3462], ["H", 0.1667, 0.1667, 0.3462], ["H", 0.3333, 0.5, 0.3462], ["H", 0.5, 0.8333, 0.3462], ["H", 0.5, 0.3333, 0.3462], ["H", 0.6667, 0.6667, 0.3462], ["H", 0.8333, 0.0, 0.3462], ["H", 0.6667, 0.1667, 0.3462], ["H", 0.8333, 0.5, 0.3462], ["H", 0.0, 0.8333, 0.3462], ["H", 0.0, 0.3333, 0.3462], ["Si", 0.0024, 0.4997, 0.0005], ["Si", 0.1715, 0.8402, 0.999], ["Si", 0.9967, 0.999, 0.9981], ["Si", 0.1649, 0.335, 0.0021], ["Si", 0.3357, 0.6688, 0.0016], ["Si", 0.3327, 0.1698, 0.9992], ["Si", 0.4983, 0.5051, 0.9991], ["Si", 0.6621, 0.8278, 0.0001], ["Si", 0.4979, 0.0006, 0.0019], ["Si", 0.6667, 0.336, 0.0], ["Si", 0.8359, 0.6679, 0.999], ["Si", 0.832, 0.1694, 0.0016], ["C", 0.1677, 0.6702, 0.0131], ["C", 0.3335, 0.004, 0.0143], ["C", 0.164, 0.1664, 0.0128], ["C", 0.3314, 0.4996, 0.015], ["C", 0.5006, 0.8353, 0.0152], ["C", 0.4994, 0.3372, 0.0126], ["C", 0.6685, 0.6659, 0.0139], ["C", 0.831, 0.9995, 0.0129], ["C", 0.6654, 0.1686, 0.0146], ["C", 0.8356, 0.5018, 0.0134], ["C", 0.0019, 0.8361, 0.0128], ["C", 0.9988, 0.3335, 0.0153], ["Si", 0.1667, 0.6675, 0.0555], ["Si", 0.333, 0.0005, 0.0559], ["Si", 0.166, 0.166, 0.0554], ["Si", 0.3332, 0.4996, 0.0562], ["Si", 0.5004, 0.8337, 0.0563], ["Si", 0.4998, 0.3344, 0.0551], ["Si", 0.6671, 0.6663, 0.0556], ["Si", 0.8326, 0.9993, 0.0554], ["Si", 0.6663, 0.1669, 0.0561], ["Si", 0.8338, 0.5006, 0.0555], ["Si", 0.0004, 0.834, 0.0551], ["Si", 0.9995, 0.3333, 0.0565], ["C", 0.1667, 0.5, 0.0696], ["C", 0.3333, 0.8333, 0.0696], ["C", 0.1667, 1.0, 0.0696], ["C", 0.3333, 0.3333, 0.0696], ["C", 0.5, 0.6667, 0.0696], ["C", 0.5, 0.1667, 0.0696], ["C", 0.6667, 0.5, 0.0696], ["C", 0.8333, 0.8333, 0.0696], ["C", 0.6667, 1.0, 0.0696], ["C", 0.8333, 0.3333, 0.0696], ["C", 0.0, 0.6667, 0.0696], ["C", 0.0, 0.1667, 0.0696], ["Si", 0.1667, 0.5, 0.1115], ["Si", 0.3333, 0.8333, 0.1115], ["Si", 0.1667, 1.0, 0.1115], ["Si", 0.3333, 0.3333, 0.1115], ["Si", 0.5, 0.6667, 0.1115], ["Si", 0.5, 0.1667, 0.1115], ["Si", 0.6667, 0.5, 0.1115], ["Si", 0.8333, 0.8333, 0.1115], ["Si", 0.6667, 1.0, 0.1115], ["Si", 0.8333, 0.3333, 0.1115], ["Si", 0.0, 0.6667, 0.1115], ["Si", 0.0, 0.1667, 0.1115], ["C", 0.1667, 0.6667, 0.1255], ["C", 0.3333, 0.0, 0.1255], ["C", 0.1667, 0.1667, 0.1255], ["C", 0.3333, 0.5, 0.1255], ["C", 0.5, 0.8333, 0.1255], ["C", 0.5, 0.3333, 0.1255], ["C", 0.6667, 0.6667, 0.1255], ["C", 0.8333, 0.0, 0.1255], ["C", 0.6667, 0.1667, 0.1255], ["C", 0.8333, 0.5, 0.1255], ["C", 0.0, 0.8333, 0.1255], ["C", 0.0, 0.3333, 0.1255], ["Si", 0.1667, 0.6667, 0.1673], ["Si", 0.3333, 0.0, 0.1673], ["Si", 0.1667, 0.1667, 0.1673], ["Si", 0.3333, 0.5, 0.1673], ["Si", 0.5, 0.8333, 0.1673], ["Si", 0.5, 0.3333, 0.1673], ["Si", 0.6667, 0.6667, 0.1673], ["Si", 0.8333, 0.0, 0.1673], ["Si", 0.6667, 0.1667, 0.1673], ["Si", 0.8333, 0.5, 0.1673], ["Si", 0.0, 0.8333, 0.1673], ["Si", 0.0, 0.3333, 0.1673], ["C", 1.0, 0.5, 0.1811], ["C", 0.1667, 0.8333, 0.1811], ["C", 0.0, 0.0, 0.1811], ["C", 0.1667, 0.3333, 0.1811], ["C", 0.3333, 0.6667, 0.1811], ["C", 0.3333, 0.1667, 0.1811], ["C", 0.5, 0.5, 0.1811], ["C", 0.6667, 0.8333, 0.1811], ["C", 0.5, 1.0, 0.1811], ["C", 0.6667, 0.3333, 0.1811], ["C", 0.8333, 0.6667, 0.1811], ["C", 0.8333, 0.1667, 0.1811], ["Si", 1.0, 0.5, 0.2231], ["Si", 0.1667, 0.8333, 0.2231], ["Si", 0.0, 0.0, 0.2231], ["Si", 0.1667, 0.3333, 0.2231], ["Si", 0.3333, 0.6667, 0.2231], ["Si", 0.3333, 0.1667, 0.2231], ["Si", 0.5, 0.5, 0.2231], ["Si", 0.6667, 0.8333, 0.2231], ["Si", 0.5, 1.0, 0.2231], ["Si", 0.6667, 0.3333, 0.2231], ["Si", 0.8333, 0.6667, 0.2231], ["Si", 0.8333, 0.1667, 0.2231], ["C", 0.1667, 0.6667, 0.237], ["C", 0.3333, 0.0, 0.237], ["C", 0.1667, 0.1667, 0.237], ["C", 0.3333, 0.5, 0.237], ["C", 0.5, 0.8333, 0.237], ["C", 0.5, 0.3333, 0.237], ["C", 0.6667, 0.6667, 0.237], ["C", 0.8333, 0.0, 0.237], ["C", 0.6667, 0.1667, 0.237], ["C", 0.8333, 0.5, 0.237], ["C", 0.0, 0.8333, 0.237], ["C", 0.0, 0.3333, 0.237], ["H", 0.1667, 0.6667, 0.2608], ["H", 0.3333, 0.0, 0.2608], ["H", 0.1667, 0.1667, 0.2608], ["H", 0.3333, 0.5, 0.2608], ["H", 0.5, 0.8333, 0.2608], ["H", 0.5, 0.3333, 0.2608], ["H", 0.6667, 0.6667, 0.2608], ["H", 0.8333, 0.0, 0.2608], ["H", 0.6667, 0.1667, 0.2608], ["H", 0.8333, 0.5, 0.2608], ["H", 0.0, 0.8333, 0.2608], ["H", 0.0, 0.3333, 0.2608], ["O", 0.8198, 0.0086, 0.915], ["Sc", 0.8834, 0.4485, 0.8581], ["O", 0.2157, 0.276, 0.8421], ["Sc", 0.2111, 0.5136, 0.8944], ["O", 0.4899, 0.5342, 0.9636], ["O", 0.4657, 0.6159, 0.6837], ["N", 0.4128, 0.9121, 0.7969], ["O", 0.7327, 0.064, 0.7474], ["O", 0.8176, 0.6508, 0.6435], ["O", 0.1079, 0.6058, 0.779], ["B", 0.6563, 0.949, 0.7267], ["O", 0.3489, 0.0802, 0.8531], ["N", 0.9628, 0.7788, 0.9054], ["O", 0.187, 0.8338, 0.7286], ["O", 0.8712, 0.5164, 0.9067], ["O", 0.3208, 0.1204, 0.6442], ["Sc", 0.287, 0.9959, 0.8069], ["O", 0.648, 0.3325, 0.6439], ["O", 0.499, 0.2414, 0.9021], ["O", 0.6458, 0.445, 0.7053], ["Sc", 0.9743, 0.8784, 0.8072], ["B", 0.5106, 0.4276, 0.7587], ["Sc", 0.5382, 0.8629, 0.8285], ["O", 0.497, 0.0013, 0.9652], ["B", 0.481, 0.6633, 0.9539], ["O", 0.4925, 0.968, 0.8645], ["Sc", 0.8172, 0.3497, 0.9375], ["B", 0.5061, 0.59, 0.9038], ["Sc", 0.3695, 0.0452, 0.9381], ["B", 0.4728, 0.365, 0.8132], ["Sc", 0.59, 0.6931, 0.7805], ["N", 0.3511, 0.664, 0.7718], ["B", 0.6096, 0.2211, 0.8957], ["O", 0.1656, 0.4257, 0.7951], ["B", 0.2785, 0.8622, 0.7053], ["O", 0.1668, 0.1294, 0.8985], ["B", 0.1373, 0.3189, 0.7152], ["O", 0.9416, 0.9288, 0.8505], ["O", 0.9825, 0.9933, 0.9613], ["O", 0.9643, 0.6676, 0.7521], ["O", 0.638, 0.1359, 0.9163], ["O", 0.5142, 0.3116, 0.7475], ["Sc", 0.5191, 0.838, 0.6701], ["Sc", 0.6739, 0.6689, 0.8466], ["O", 0.3022, 0.9486, 0.897], ["O", 0.303, 0.9781, 0.6868], ["O", 0.896, 0.1283, 0.8549], ["O", 0.8399, 0.6129, 0.8621], ["B", 0.3728, 0.7935, 0.7814], ["N", 0.8494, 0.2065, 0.6463], ["O", 0.6499, 0.6441, 0.8994], ["O", 0.3565, 0.6461, 0.6419], ["O", 0.1898, 0.8549, 0.9624], ["O", 0.8871, 0.3874, 0.8176], ["B", 0.8829, 0.64, 0.8915], ["B", 0.8555, 0.3275, 0.7898], ["O", 0.3581, 0.6693, 0.9662], ["B", 0.095, 0.8016, 0.7516], ["O", 0.1898, 0.8565, 0.643], ["O", 0.6559, 0.825, 0.6431], ["O", 0.6214, 0.2157, 0.715], ["B", 0.2115, 0.205, 0.8167], ["B", 0.4209, 0.5749, 0.6557], ["Sc", 0.8028, 0.7881, 0.9328], ["O", 0.3502, 0.7871, 0.7018], ["O", 0.3469, 0.2287, 0.8055], ["B", 0.7428, 0.0509, 0.7777], ["O", 0.85, 0.6742, 0.9626], ["Sc", 0.7141, 0.0599, 0.8794], ["O", 0.5365, 0.4541, 0.7895], ["B", 0.2023, 0.551, 0.7818], ["B", 0.5924, 0.3243, 0.7219], ["O", 0.9941, 0.4824, 0.6425], ["B", 0.8486, 0.9798, 0.8532], ["Sc", 0.6569, 0.1762, 0.6711], ["O", 0.5202, 0.406, 0.8408], ["O", 0.5022, 0.5363, 0.7457], ["Sc", 0.3627, 0.2789, 0.8738], ["O", 0.8275, 0.175, 0.9646], ["N", 0.6981, 0.8841, 0.8573], ["O", 0.1694, 0.3352, 0.6417], ["O", 0.0053, 0.0112, 0.6443], ["O", 0.4535, 0.6572, 0.9219], ["O", 0.5952, 0.8112, 0.7357], ["O", 0.1219, 0.8625, 0.8323], ["B", 0.2705, 0.9857, 0.6578], ["O", 0.0689, 0.4408, 0.8613], ["O", 0.676, 0.3385, 0.964], ["Sc", 0.6701, 0.9969, 0.9452], ["O", 0.0433, 0.3486, 0.9214], ["O", 0.4784, 0.4989, 0.6411], ["O", 0.685, 0.9238, 0.7922], ["O", 0.7073, 0.2639, 0.8729], ["O", 0.1434, 0.3341, 0.9649], ["O", 0.5152, 0.9977, 0.6438], ["Sc", 0.0365, 0.1406, 0.9283], ["Sc", 0.6556, 0.51, 0.6659], ["N", 0.8721, 0.4037, 0.7634], ["O", 0.2163, 0.2767, 0.6991], ["Sc", 0.0582, 0.6876, 0.9347], ["O", 0.086, 0.1092, 0.804], ["O", 0.986, 0.2216, 0.7127], ["N", 0.6373, 0.8048, 0.9618], ["O", 0.8603, 0.3595, 0.685], ["O", 0.1843, 0.4504, 0.7287], ["O", 0.1803, 0.6586, 0.9082], ["Sc", 0.0514, 0.1786, 0.6695], ["B", 0.3844, 0.998, 0.8715], ["O", 0.5094, 0.6689, 0.8231], ["Sc", 0.3795, 0.6186, 0.725], ["Sc", 0.1085, 0.9347, 0.8746], ["B", 0.9766, 0.5563, 0.7648], ["O", 0.1243, 0.8985, 0.7742], ["O", 0.3953, 0.4751, 0.8885], ["Sc", 0.0399, 0.3022, 0.8276], ["Sc", 0.842, 0.278, 0.7259], ["B", 0.9113, 0.3545, 0.6573], ["O", 0.8205, 0.1798, 0.793], ["B", 0.0734, 0.3986, 0.9507], ["N", 0.0119, 0.4825, 0.9619], ["O", 0.3274, 0.1646, 0.9632], ["O", 0.658, 0.998, 0.6984], ["O", 0.7691, 0.7239, 0.8056]]}, "definitions": "The barrier for holes is the channel's valence edge less the insulator's, and that for electrons is the insulator's conduction edge less the channel's. By our own rule, the glass's valence edge passes over one filled level for every 20 anions, which in oxides usually puts it 0.2 to 0.7 eV under the highest, and with nitrogen can put it further. Its conduction edge passes over up to as many empty levels that are spread over fewer than ten atoms.", "run_times": ["r²SCAN and HSE06 on the channel's crystal (8 atoms): 8 s on 16 vCPUs (Intel Xeon).", "melt, quench and vibrations of the glass with PET-MAD, 6 runs (121 atoms): 3,296 to 3,415 s each on 4 vCPUs (AMD EPYC).", "r²SCAN relaxation of the glass in the DFT code, 6 runs (121 atoms): 228 to 532 s each on 16 vCPUs (AMD EPYC).", "levels of the glass in the DFT code, once with HSE06 and twice with dielectric-dependent PBE0, 6 runs (121 atoms): 295 to 1,188 s each on 16 vCPUs (AMD EPYC, Intel Xeon).", "melt and quench of the insulator on the channel with PET-MAD, 10 runs (291 atoms): 1,593 to 5,458 s each on 16 vCPUs (AMD EPYC).", "r²SCAN relaxation of the stack in the DFT code, 10 runs (387 atoms): 239 to 724 s each on 16 vCPUs (AMD EPYC, Intel Xeon)."]}